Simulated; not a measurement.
{"series": "Ions by the loss of OH from Hf(OH)X, in the gas", "what_changes": "the ligand X", "about": "These values are gathered from the members' own records, and the series may have further members that aren't given here. A pair of members is compared in the methods that have both. The methods disagree on it if two put it in opposite orders, each by more than any stated margin, and it's otherwise too close to tell if one is within that margin. Signs are counted likewise. A percentage is null where the mean size is within the margin. Agreement between methods doesn't show that they're right.", "quantities": [{"quantity": "the threshold at 0 K of dissociative attachment, with the electron on what is lost, in eV", "methods_and_checks": ["A threshold is the least energy that an electron has to bring for the parts at rest, with no barrier or resonance calculated, and a negative one means that the step gives out energy. Single points in PySCF, in a triple-zeta basis with diffuse functions (quadruple zeta for CCSD(T)), on ωB97X-D3(BJ) structures, with a shared spin–orbit shift and, unless the value is vertical, zero-point energy. A member may never have been made. Each ion has the lowest form that any start reached. Other isomers weren't searched for, and may lie lower. Thresholds of attachment aren't checked against measurements."], "members": [{"member": "e⁻ + HfCp(OH) → HfCp + OH⁻ (X = Cp)", "note": "In ωB97M-V, HfCp(OH) is a mixture of spins (⟨S²⟩ is 0.31, against 0.00 for a pure singlet), and no energy is corrected for that. In the reference determinant of CCSD(T), HfCp is a mixture of spins (⟨S²⟩ is 0.97, against 0.75 for a pure doublet), which makes CCSD(T) and B2GP-PLYP-D3(BJ) less sure.", "ωB97M-V": 4.05, "PBE0-D3(BJ)": 4.03, "r²SCAN-D4": 4.1, "B2GP-PLYP-D3(BJ)": 4.05, "CCSD(T)": 3.86}, {"member": "e⁻ + HfCl(OH) → HfCl + OH⁻ (X = Cl)", "note": "In the reference determinant of B2GP-PLYP-D3(BJ), HfCl is a mixture of spins (⟨S²⟩ is 0.90, against 0.75 for a pure doublet), which makes B2GP-PLYP-D3(BJ) less sure.", "ωB97M-V": 4.06, "PBE0-D3(BJ)": 4.02, "r²SCAN-D4": 4.17, "B2GP-PLYP-D3(BJ)": 4.1, "CCSD(T)": 4.04}, {"member": "e⁻ + Hf(NMe2)(OH) → Hf(NMe2) + OH⁻ (X = NMe2, dimethylamido)", "ωB97M-V": 3.91, "PBE0-D3(BJ)": 3.9, "r²SCAN-D4": 3.8, "B2GP-PLYP-D3(BJ)": 3.95, "CCSD(T)": 3.92}, {"member": "e⁻ + Hf(OH)2 → Hf(OH) + OH⁻ (X = OH, hydroxo)", "ωB97M-V": 3.9, "PBE0-D3(BJ)": 3.88, "r²SCAN-D4": 3.75, "B2GP-PLYP-D3(BJ)": 3.94, "CCSD(T)": 3.89}], "agreement": {"margin": 0.05, "all methods": {"on_each_member's_sign": {"agree": 4, "disagree": 0}, "on_each_pair's_order": {"agree": 2, "disagree": 1, "too_close_to_tell": 3}}, "PBE0-D3(BJ) against ωB97M-V": {"on_each_member's_sign": {"agree": 4, "disagree": 0}, "on_each_pair's_order": {"agree": 4, "disagree": 0, "too_close_to_tell": 2}, "mean_difference": -0.0225, "mean_absolute_difference_as_percent_of_the_mean_size": 0.6, "mean_absolute_difference_in_changes_between_members_as_percent_of_their_mean_size": 14.5}, "r²SCAN-D4 against ωB97M-V": {"on_each_member's_sign": {"agree": 4, "disagree": 0}, "on_each_pair's_order": {"agree": 4, "disagree": 0, "too_close_to_tell": 2}, "mean_difference": -0.025, "mean_absolute_difference_as_percent_of_the_mean_size": 2.6, "mean_absolute_difference_in_changes_between_members_as_percent_of_their_mean_size": 151.6}, "B2GP-PLYP-D3(BJ) against ωB97M-V": {"on_each_member's_sign": {"agree": 4, "disagree": 0}, "on_each_pair's_order": {"agree": 4, "disagree": 0, "too_close_to_tell": 2}, "mean_difference": 0.03, "mean_absolute_difference_as_percent_of_the_mean_size": 0.8, "mean_absolute_difference_in_changes_between_members_as_percent_of_their_mean_size": 19.4}, "CCSD(T) against ωB97M-V": {"on_each_member's_sign": {"agree": 4, "disagree": 0}, "on_each_pair's_order": {"agree": 2, "disagree": 1, "too_close_to_tell": 3}, "mean_difference": -0.0525, "mean_absolute_difference_as_percent_of_the_mean_size": 1.4, "mean_absolute_difference_in_changes_between_members_as_percent_of_their_mean_size": 98.4}}}, {"quantity": "the threshold at 0 K of dissociative ionisation, in eV", "methods_and_checks": ["A threshold is the least energy that an electron has to bring for the parts at rest, with no barrier or resonance calculated, and a negative one means that the step gives out energy. Single points in PySCF, in a triple-zeta basis with diffuse functions (quadruple zeta for CCSD(T)), on ωB97X-D3(BJ) structures, with a shared spin–orbit shift and, unless the value is vertical, zero-point energy. A member may never have been made. Each ion has the lowest form that any start reached. Other isomers weren't searched for, and may lie lower. The check that follows covers only the members that are marked as within it. On 16 measured thresholds of dissociative ionisation (of halomethanes, three hydrides and three carbonyls), ωB97M-V is off by a mean of 0.25 eV (2.1%), which passes the limit of 3% that was set beforehand, as do its trends."], "members": [{"member": "e⁻ + HfCp(OH) → HfCp⁺ + OH + 2 e⁻ (X = Cp)", "note": "The methods disagree on the spin of HfCp⁺: the triplet is lower in PBE0-D3(BJ) and r²SCAN-D4, by up to 0.08 eV. The relaxed HfCp⁺ is taken as the singlet in every method. In ωB97M-V, HfCp(OH) is a mixture of spins (⟨S²⟩ is 0.31, against 0.00 for a pure singlet), and no energy is corrected for that. Its own record has more doubts.", "ωB97M-V": 11.72, "PBE0-D3(BJ)": 11.52, "r²SCAN-D4": 11.61, "B2GP-PLYP-D3(BJ)": 11.72, "CCSD(T)": 11.81}, {"member": "e⁻ + HfCl(OH) → HfCl⁺ + OH + 2 e⁻ (X = Cl)", "note": "In ωB97M-V, HfCl⁺ is a mixture of spins (⟨S²⟩ is 0.39, against 0.00 for a pure singlet), and no energy is corrected for that.", "ωB97M-V": 12.75, "PBE0-D3(BJ)": 12.52, "r²SCAN-D4": 12.61, "B2GP-PLYP-D3(BJ)": 12.81, "CCSD(T)": 12.89}, {"member": "e⁻ + Hf(NMe2)(OH) → Hf(NMe2)⁺ + OH + 2 e⁻ (X = NMe2, dimethylamido)", "note": "In the reference determinant of CCSD(T), Hf(NMe2)⁺ is a mixture of spins (⟨S²⟩ is 0.42, against 0.00 for a pure singlet), which makes CCSD(T) less sure.", "ωB97M-V": 11.51, "PBE0-D3(BJ)": 11.38, "r²SCAN-D4": 11.29, "B2GP-PLYP-D3(BJ)": 11.49, "CCSD(T)": 11.63}, {"member": "e⁻ + Hf(OH)2 → Hf(OH)⁺ + OH + 2 e⁻ (X = OH, hydroxo)", "note": "In ωB97M-V, Hf(OH)⁺ is a mixture of spins (⟨S²⟩ is 0.22, against 0.00 for a pure singlet), and no energy is corrected for that.", "ωB97M-V": 12.03, "PBE0-D3(BJ)": 11.88, "r²SCAN-D4": 11.74, "B2GP-PLYP-D3(BJ)": 12.12, "CCSD(T)": 12.17}], "agreement": {"margin": 0.05, "all methods": {"on_each_member's_sign": {"agree": 4, "disagree": 0}, "on_each_pair's_order": {"agree": 6, "disagree": 0}}, "PBE0-D3(BJ) against ωB97M-V": {"on_each_member's_sign": {"agree": 4, "disagree": 0}, "on_each_pair's_order": {"agree": 6, "disagree": 0}, "mean_difference": -0.177, "mean_absolute_difference_as_percent_of_the_mean_size": 1.5, "mean_absolute_difference_in_changes_between_members_as_percent_of_their_mean_size": 8.7}, "r²SCAN-D4 against ωB97M-V": {"on_each_member's_sign": {"agree": 4, "disagree": 0}, "on_each_pair's_order": {"agree": 6, "disagree": 0}, "mean_difference": -0.19, "mean_absolute_difference_as_percent_of_the_mean_size": 1.6, "mean_absolute_difference_in_changes_between_members_as_percent_of_their_mean_size": 15.4}, "B2GP-PLYP-D3(BJ) against ωB97M-V": {"on_each_member's_sign": {"agree": 4, "disagree": 0}, "on_each_pair's_order": {"agree": 6, "disagree": 0}, "mean_difference": 0.0325, "mean_absolute_difference_as_percent_of_the_mean_size": 0.4, "mean_absolute_difference_in_changes_between_members_as_percent_of_their_mean_size": 9.7}, "CCSD(T) against ωB97M-V": {"on_each_member's_sign": {"agree": 4, "disagree": 0}, "on_each_pair's_order": {"agree": 6, "disagree": 0}, "mean_difference": 0.123, "mean_absolute_difference_as_percent_of_the_mean_size": 1.0, "mean_absolute_difference_in_changes_between_members_as_percent_of_their_mean_size": 4.2}}}, {"quantity": "the threshold at 0 K of dissociative attachment, with the electron on what remains, in eV", "methods_and_checks": ["A threshold is the least energy that an electron has to bring for the parts at rest, with no barrier or resonance calculated, and a negative one means that the step gives out energy. Single points in PySCF, in a triple-zeta basis with diffuse functions (quadruple zeta for CCSD(T)), on ωB97X-D3(BJ) structures, with a shared spin–orbit shift and, unless the value is vertical, zero-point energy. A member may never have been made. Each ion has the lowest form that any start reached. Other isomers weren't searched for, and may lie lower. Thresholds of attachment aren't checked against measurements."], "members": [{"member": "e⁻ + HfCp(OH) → HfCp⁻ + OH (X = Cp)", "note": "In ωB97M-V, HfCp(OH) is a mixture of spins (⟨S²⟩ is 0.31, against 0.00 for a pure singlet), and no energy is corrected for that. In the reference determinant of CCSD(T), HfCp⁻ is a mixture of spins (⟨S²⟩ is 2.22, against 2.00 for a pure triplet), which makes CCSD(T) and B2GP-PLYP-D3(BJ) less sure.", "ωB97M-V": 5.52, "PBE0-D3(BJ)": 5.12, "r²SCAN-D4": 5.17, "B2GP-PLYP-D3(BJ)": 5.49, "CCSD(T)": 5.25}, {"member": "e⁻ + HfCl(OH) → HfCl⁻ + OH (X = Cl)", "ωB97M-V": 5.44, "PBE0-D3(BJ)": 5.09, "r²SCAN-D4": 5.19, "B2GP-PLYP-D3(BJ)": 5.48, "CCSD(T)": 5.44}, {"member": "e⁻ + Hf(OH)2 → Hf(OH)⁻ + OH (X = OH, hydroxo)", "note": "In ωB97M-V, Hf(OH)⁻ slid away from the electronic state that it started in.", "ωB97M-V": 5.77, "PBE0-D3(BJ)": 5.37, "r²SCAN-D4": 5.17, "B2GP-PLYP-D3(BJ)": 5.8, "CCSD(T)": 5.72}], "agreement": {"margin": 0.05, "all methods": {"on_each_member's_sign": {"agree": 3, "disagree": 0}, "on_each_pair's_order": {"agree": 0, "disagree": 1, "too_close_to_tell": 2}}, "PBE0-D3(BJ) against ωB97M-V": {"on_each_member's_sign": {"agree": 3, "disagree": 0}, "on_each_pair's_order": {"agree": 2, "disagree": 0, "too_close_to_tell": 1}, "mean_difference": -0.383, "mean_absolute_difference_as_percent_of_the_mean_size": 6.9, "mean_absolute_difference_in_changes_between_members_as_percent_of_their_mean_size": 15.2}, "r²SCAN-D4 against ωB97M-V": {"on_each_member's_sign": {"agree": 3, "disagree": 0}, "on_each_pair's_order": {"agree": 0, "disagree": 0, "too_close_to_tell": 3}, "mean_difference": -0.4, "mean_absolute_difference_as_percent_of_the_mean_size": 7.2, "mean_absolute_difference_in_changes_between_members_as_percent_of_their_mean_size": 106.1}, "B2GP-PLYP-D3(BJ) against ωB97M-V": {"on_each_member's_sign": {"agree": 3, "disagree": 0}, "on_each_pair's_order": {"agree": 2, "disagree": 0, "too_close_to_tell": 1}, "mean_difference": 0.0133, "mean_absolute_difference_as_percent_of_the_mean_size": 0.6, "mean_absolute_difference_in_changes_between_members_as_percent_of_their_mean_size": 21.2}, "CCSD(T) against ωB97M-V": {"on_each_member's_sign": {"agree": 3, "disagree": 0}, "on_each_pair's_order": {"agree": 2, "disagree": 1}, "mean_difference": -0.107, "mean_absolute_difference_as_percent_of_the_mean_size": 1.9, "mean_absolute_difference_in_changes_between_members_as_percent_of_their_mean_size": 81.8}}}]}